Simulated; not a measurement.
{"formula": "Tl2WI2Cl4", "space_group": "C2/m", "property": "electric field gradients and quadrupole couplings", "method": {"name": "r²SCAN+U+rVV10 (U = 3 eV on W)", "program": "dft", "known_error": "In our tests on 74 crystals, none a known magnet or with a U, 83 quadrupole couplings lay typically 10% from the measured ones, but small ones can be far off, and in four salts with nearly degenerate d orbitals Fe's Mössbauer splittings were mostly 1.6 to 3 times too large."}, "notes": ["The gradients are for atoms at rest. Vzz is the tensor's principal value of largest size. A coupling is the size of eQVzz/h, for the isotope's tabulated quadrupole moment Q (Stone, IAEA, INDC(NDS)-0833, 2021).", "Spin–orbit coupling is left out, which can move the gradients at and beside Tl, W and I. In our tests it moved some heavy elements' by next to nothing, and Bi's in Bi₂Se₃ by over half.", "We haven't compared a gradient at Tl and W with measurement, so the known error doesn't cover it.", "The gradients are those of the magnetic state, whose order, uneven filling of the orbitals or slight distortion can give a site a gradient or an asymmetry that the structure's symmetry forbids. Where it makes a site's atoms differ, the largest is given. An NQR line leaves out the hyperfine field of that order, which would split it.", "The remaining notes are on the crystal's structure and ground state.", "The magnetic orders were compared without spin–orbit coupling, which is strong on W, and can change which is lowest.", "r²SCAN+U+rVV10 can choose the wrong magnetic order, or give one to a crystal that really has none."], "caution": "The crystal's structure or ground state is in some doubt; see the notes after the results.", "structure": {"cell": {"a": 13.191, "b": 7.012, "c": 7.106, "beta": 123.25}, "sites": [["Tl", "4i", 0.2478, 0, 0.7961], ["W", "2a", 0, 0, 0], ["I", "4i", 0.2515, 0, 0.3045], ["Cl", "8j", 0.0209, 0.2392, 0.7862]], "relaxed_in": "r²SCAN+U+rVV10 (U = 3 eV on W)", "starting_structure": "a calculated one from the Alexandria database"}, "values": {"sites": {"Tl": {"Vzz_1e21_V_per_m2": 10.3, "asymmetry": 0.07}, "W": {"Vzz_1e21_V_per_m2": -14.9, "asymmetry": 0.04}, "I": {"Vzz_1e21_V_per_m2": 32.1, "asymmetry": 0.07, "isotope": "127I", "quadrupole_coupling_size_MHz": 533, "highest_NQR_line_MHz": 160}, "Cl": {"Vzz_1e21_V_per_m2": 10.8, "asymmetry": 0.44, "Vzz_axis": "towards a neighbouring W", "isotope": "35Cl", "quadrupole_coupling_size_MHz": 21.3, "highest_NQR_line_MHz": 11.0}}}, "ground_state": {"method": "r²SCAN+U+rVV10", "program": "dft", "energy_above_hull_meV_per_atom": 10, "magnetic_order": "antiferromagnetic"}, "notes_on_the_results": {"notes": ["By Löwdin's projections, Cl's p orbital along the axis of Vzz holds 1.68 electrons, and the two across it 1.86 each on average. These counts move charge from anions to cations, so they compare only between sites with like neighbours, and to about 0.03 electron. In our tests an imbalance of under 0.2 electron followed the gradient poorly.", "The remaining notes are on the crystal's structure and ground state.", "The electrons with a U may settle in several states, and this is the lowest that a search found in this cell.", "The gap in r²SCAN+U+rVV10 may be too narrow, but a U on Mo or W can also open a gap in a crystal that is really a metal."]}, "run_times": {"this_property": ["r²SCAN+U+rVV10 single point with electric field gradients (18 atoms, 72 k-points, spin-polarised): 59 s on 16 vCPUs (Intel Xeon).", "r²SCAN+U+rVV10 single point (18 atoms, 72 k-points, spin-polarised): 52 s on 16 vCPUs (Intel Xeon).", "Together these used 30 vCPU-minutes."]}}